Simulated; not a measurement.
{"formula": "La3AlTe6", "space_group": "Cmc2_1", "property": "electronic permittivity and Born charges", "method": {"name": "HSE06 perturbation theory, with the ions held, on the structure from r²SCAN+rVV10", "program": "dft", "known_error": "In our tests of HSE06 on 19 crystals without moments, the electronic permittivity was typically 2% from the measured one, and at worst 35% too low."}, "notes": ["The indices and the reflectance, at normal incidence, hold well below the gap and above the vibrations, and the polarisability is by Clausius and Mossotti's relation. A single permittivity is a mean over directions, and the single index and the reflectance follow from the mean electronic permittivity. The principal indices are listed lowest first, and the birefringence is their spread.", "Tensors have x along a and y in the plane of a and b, and a Born tensor is that of the atom at its site's listed position, with a row for each direction of the field. An element's sites are numbered in the structure's order.", "The structure's stability wasn't tested in HSE06.", "The values leave out spin–orbit coupling.", "The remaining notes are on the crystal's structure and ground state.", "The gap in r²SCAN+rVV10 is typically 20 to 30% too narrow, by our tests.", "With spin–orbit coupling a gap in r²SCAN+rVV10 is usually too narrow, so it needn't be nearer the real one than the gap without."], "caution": "Some of these results are doubtful; see the notes after them.", "structure": {"cell": {"a": 12.517, "b": 15.355, "c": 7.452}, "sites": [["La", "4a", 0, 0.0986, 0], ["La", "8b", 0.1807, 0.4026, 0.1063], ["Al", "4a", 0, 0.2975, 0.647], ["Te", "4a", 0, 0.2789, 0.2981], ["Te", "4a", 0, 0.458, 0.7836], ["Te", "8b", 0.1626, 0.0357, 0.3024], ["Te", "8b", 0.1676, 0.2359, 0.8146]], "relaxed_in": "r²SCAN+rVV10", "starting_structure": "a calculated one from the Alexandria database"}, "values": {"electronic_permittivity": 7.62, "refractive_index": 2.76, "principal_refractive_indices": [2.724, 2.765, 2.794], "birefringence": 0.07, "reflectance_below_the_gap": 0.219, "electronic_polarisability_Å3_per_formula_unit": 58.8, "electronic_permittivity_tensor": [[7.81, 0, 0], [0, 7.42, 0], [0, 0, 7.64]], "born_charges_e": [{"site": "La1", "mean": 3.72, "tensor": [[3.93, 0, 0], [0, 3.64, -0.4], [0, -0.13, 3.6]]}, {"site": "La2", "mean": 3.95, "tensor": [[4.35, 0.37, 0.22], [0.1, 3.7, -0.07], [0.02, -0.05, 3.79]]}, {"site": "Al", "mean": 2.46, "tensor": [[2.14, 0, 0], [0, 2.11, -0.18], [0, 0.05, 3.12]]}, {"site": "Te1", "mean": -2.35, "tensor": [[-2.05, 0, 0], [0, -2.02, 0], [0, 0.2, -2.97]]}, {"site": "Te2", "mean": -2.29, "tensor": [[-2.39, 0, 0], [0, -2.35, 0.46], [0, 0.44, -2.12]]}, {"site": "Te3", "mean": -2.54, "tensor": [[-2.94, -0.07, -0.61], [0.05, -1.95, -0.11], [-0.27, -0.09, -2.74]]}, {"site": "Te4", "mean": -2.18, "tensor": [[-2.22, 0.38, 0.13], [0.51, -2.44, -0.31], [0.32, -0.24, -1.87]]}]}, "ground_state": {"method": "r²SCAN+rVV10", "program": "dft", "energy_above_hull_meV_per_atom": 30, "magnetic_order": "none"}, "notes_on_the_results": {"notes": ["Those differ slightly, which adds to the error of any difference between the runs, and can by itself fail a check.", "The field's first k-mesh was too coarse, so HSE06's response is from a finer one.", "Where the gap without exact exchange is narrow or closed, as it is here, HSE06's electronic permittivity can be far off.", "The remaining notes are on the crystal's structure and ground state.", "The ground state's band edges weren't searched for again with spin–orbit coupling, so its gap with that may be too wide."]}, "run_times": {"this_property": ["HSE06 single point (20 atoms, 8 k-points): 77 s on 16 vCPUs (Intel Xeon).", "HSE06 DFPT permittivity and Born charges with their ground state (20 atoms, 8 k-points): 29 min on 32 vCPUs (Intel Xeon).", "r²SCAN DFPT permittivity and Born charges with their ground state (20 atoms, 8 k-points): 3.9 min on 16 vCPUs (Intel Xeon).", "r²SCAN DFPT permittivity and Born charges with their ground state (20 atoms, 24 k-points, further k-points of its own for the field's response): 4.3 min on 16 vCPUs (Intel Xeon).", "HSE06 DFPT permittivity and Born charges with their ground state (20 atoms, 36 k-points, further k-points of its own for the field's response): 13 min on 32 vCPUs (Intel Xeon).", "Together these used 25 vCPU-hours."]}}